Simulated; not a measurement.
{"formula": "TiMnGa5", "space_group": "P4/mmm", "property": "Bader charges", "method": {"name": "r²SCAN, with Bader's analysis of the density", "program": "our DFT code", "known_error": "In our tests on over 100 crystals, our DFT code's and VASP's mean charges of an element differed by 0.01 e in the median, and by about 0.3 e at most, in perchlorates, where our DFT code's match a calculation with all the electrons."}, "notes": ["Sites are numbered by element in the order of the structure's list, and are given only where an element's atoms differ by 0.05 e or more.", "A Bader charge is not an oxidation state: in a salt it's usually smaller, and in an alloy it also counts how the atoms share the space.", "Our own script averages the atoms' charges, and gives any maximum of the density on a bond between two like atoms of a non-metal or metalloid to those atoms.", "Electrons between the atoms, as in an electride, count as an atom's unless the density has a maximum there.", "The remaining notes are on the crystal's structure and ground state.", "r²SCAN can give a metal moments that are too large, or that the real one lacks, and can choose the wrong order."], "caution": "The crystal's structure or ground state is in some doubt; see the notes after the results.", "values": {"mean_charges_e": {"Ti": 1.21, "Mn": 0.2, "Ga": -0.28}, "charges_of_unlike_sites_e": {"Ga1": -0.46, "Ga2": -0.24}, "mean_basin_volumes_Å3": {"Ti": 11.2, "Mn": 12.7, "Ga": 17.2}}, "structure": {"cell": {"a": 3.977, "c": 6.928}, "sites": [["Ti", "1a", 0, 0, 0], ["Mn", "1b", 0, 0, 0.5], ["Ga", "1c", 0.5, 0.5, 0], ["Ga", "4i", 0, 0.5, 0.2848]], "relaxed_in": "r²SCAN", "starting_structure": "a calculated one from the Alexandria database"}, "ground_state": {"method": "r²SCAN", "program": "our DFT code", "energy_above_hull_meV_per_atom": 63, "magnetic_order": "antiferromagnetic", "kind_of_order_is_decided_in_this_method": false}, "notes_on_the_results": {"notes": ["The remaining notes are on the crystal's structure and ground state.", "The magnetic order is undecided, since the lowest states are too close to rank with confidence."]}, "run_times": {"this_property": ["Our DFT code, r²SCAN single point with Bader charges (14 atoms, 392 k-points, spin-polarised): 28 s on 16 vCPUs (AMD EPYC)."]}}